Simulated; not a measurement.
{"formula": "NbCoSn", "space_group": "F-43m", "property": "elastic stiffness", "method": {"name": "r²SCAN, from the stresses under strains of about 1% with the atoms relaxed, at 0 K", "program": "dft", "known_error": "In our tests of r²SCAN on semiconductors and insulators without moments, the bulk modulus was typically 6% from the measured one (167 crystals), and the shear modulus 4%, mostly too high (57)."}, "notes": ["The constants are the independent ones, in Voigt's notation.", "The first three moduli are a polycrystal's, as Hill's means of Reuss's and Voigt's bounds, and they give the sound speeds and the Debye temperature. The hydrostatic bulk modulus is a single crystal's, in the limit of zero pressure. The minimum conductivity is Cahill's estimate of what vibrations alone would carry in the same solid fully disordered, at high temperature, and isn't the crystal's.", "An elastically stable crystal can still have unstable vibrations.", "The values leave out spin–orbit coupling.", "The remaining notes are on the crystal's structure and ground state.", "In an intermetallic compound, boride, carbide or silicide of a transition metal, the gap in r²SCAN can be too wide as well as too narrow."], "caution": "The crystal's structure or ground state is in some doubt; see the notes after the results.", "structure": {"cell": {"a": 5.93}, "sites": [["Nb", "4a", 0, 0, 0], ["Co", "4c", 0.25, 0.25, 0.25], ["Sn", "4b", 0.5, 0.5, 0.5]], "relaxed_in": "r²SCAN", "starting_structure": "a calculated one from the Materials Project"}, "values": {"bulk_modulus_GPa": 169, "shear_modulus_GPa": 85.6, "young_modulus_GPa": 220, "poisson_ratio": 0.28, "elastically_stable": true, "elastic_constants_GPa": {"C11": 318, "C12": 94.9, "C44": 71.6}, "density_g_per_cm3": 8.62, "hydrostatic_bulk_modulus_GPa": 169, "bulk_modulus_bounds_GPa": [169, 169], "shear_modulus_bounds_GPa": [83.6, 87.6], "universal_anisotropy_index": 0.24, "bulk_over_shear_modulus": 1.98, "young_moduli_along_x_y_z_GPa": [274, 274, 274], "linear_compressibilities_along_x_y_z_per_TPa": [1.97, 1.97, 1.97], "longitudinal_sound_speed_km_per_s": 5.73, "transverse_sound_speed_km_per_s": 3.15, "mean_sound_speed_km_per_s": 3.51, "debye_temperature_K": 404, "minimum_lattice_thermal_conductivity_W_per_m_K": 1.0}, "measured": ["Measured: density 8.54 g/cm³ (MgAgAs type, X-ray density).", "Measured: density 8.51 g/cm³ (half-Heusler, polycrystal, 99.86% dense, spark plasma sintered, Archimedes)."], "ground_state": {"method": "r²SCAN", "program": "dft", "energy_above_hull_meV_per_atom": 0, "magnetic_order": "none"}, "notes_on_the_results": {"notes": ["The remaining notes are on the crystal's structure and ground state.", "Learned potentials relaxed some other structures of this formula and put them higher, and DFT didn't calculate them, so one may still be lower."]}, "run_times": {"this_property": ["r²SCAN relaxation in a fixed cell for the elastic constants, 2 runs (3 atoms, 7×7×7 k-mesh): 7 s (4 steps) and 9 s (3 steps) on 4 vCPUs (Intel Xeon 6975P-C)."]}}